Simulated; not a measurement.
{"step": "Hf–O + H₂ → Hf–H + H–O", "site": "one of the stack's own Hf–O bonds", "place": "0.6 Å into the orthorhombic HfO₂ from interface 1, orthorhombic HfO₂(100) under amorphous SiO₂", "stack": "orthorhombic HfO₂(100) on amorphous SiO₂", "series": ["the reactions of one bond (at Hf41–O241, one of the stack's own Hf–O bonds) in a stack of orthorhombic HfO₂(100) on amorphous SiO₂, by the reagent", "the step X–Y + H₂ → X–H + H–Y (X and Y are the bond's own atoms), at the bonds of one interface in a stack of orthorhombic HfO₂(100) on amorphous SiO₂, at interface 1, orthorhombic HfO₂(100) under amorphous SiO₂"], "model": "The clean cell has 261 atoms and is 11.3 × 11.3 Å in the plane. It repeats 13 Å of orthorhombic HfO₂ and 13 Å of amorphous SiO₂, with no vacuum. The periodic stack has 13 Å of orthorhombic HfO₂(100), at its own lattice, and 13 Å of amorphous SiO₂, with two abrupt interfaces and no hydrogen. The crystal's longest axis is normal to the interfaces, so it is polarised along them, and not across them. The glass was melted and quenched between the crystal's faces, with springs to keep the crystal whole, on the learned potential NEP89, and then annealed on the learned potential PET-MAD, while a restraint kept the layers from polarising along the normal. This one was chosen from 8 that r²SCAN relaxed, by their energies, gaps, built-in fields and odd coordinations. r²SCAN aged it by keeping whichever of 210 local disturbances lowered it, and relaxed its atoms and its period. It is one model of many possible local structures.", "method": "Plane-wave PAW DFT in our DFT code, with waves that fade out about a cutoff of 510 eV and end at 561, the one k-point (¼, ¼, ¼) and 0.01 eV of Gaussian smearing. A model of springs sketched routes for this step, with its possible partners and the sides from which they meet. PET-MAD and another learned potential followed those, and proposed 2 routes. The meta-GGA r²SCAN took a single point at each one's top, and relaxed the ends of each, with all atoms free in a fixed lattice. It ran a climbing-image nudged elastic band of five inner images on 1 of them. The screened hybrid HSE06 then relaxed that route's ends and band again. The values in the double range-separated hybrid HISS are single points on HSE06's structures. The values in r²SCAN+rVV10 and the GGA RPBE are single points on r²SCAN's structures. The periodic images of each stage's fitted dipole are removed by this study's own model of layered dielectrics. Every functional's start, top and end were solved with a search for lower electronic states. This is one step at one site of one model, and another mechanism can be lower. The energies have no vibrations, tunnelling or temperature.", "known_errors": "Against 10 measured activation energies of H₂'s reaction with dangling bonds and of the H's loss, with zero-point terms, HSE06 was 0.35 eV off on average (16% of their size). That missed our marks, but beat predicting no change between like cases. The others' mean misses were: HISS 0.36 eV (17%), r²SCAN 0.39 eV (18%). At the Si and Ge of a channel, its barriers counted from H₂ in the gas were on average 0.33 eV too low (21%), and its energies to free an H atom 0.48 eV too high (18%). Some of the measured barriers count from H₂ dissolved in the oxide, which could move that first error by 0.1 eV (6%) either way. Those are all in Si, SiGe, SiC or SiO₂, and no other material's, passivant's or step's energy was checked. In 162 cases drawn at random, a wider search from another seed found a top over 0.1 eV lower in r²SCAN for 11, by up to 1.05 eV (65% of its barrier). In 124 cases, VASP's r²SCAN barrier on the same structures differed by 0.01 eV on average (0.9%).", "conventions": "The reaction energy is the end's less the start's. Each is this route's own local minimum, with the reactants or the products side by side, and their lowest form can lie well under it. Atoms keep their numbers in the clean stack, but for added ones and the site's own H, which follow those, and z runs across the layers. Each near atom is given in one periodic image, so a bond may cross the cell's edge. An IAO charge is an atom's charge in our DFT code's intrinsic atomic orbitals.", "bonds_in_HSE06": {"broken": ["Hf41–O241", "H262–H263"], "formed": ["Hf41–H262", "Hf48–H262", "O241–H263"]}, "barrier_eV": {"HSE06": 1.59, "HISS": 1.63, "r²SCAN": 1.68, "r²SCAN+rVV10": 1.7, "RPBE": 1.74}, "reverse_barrier_eV": {"HSE06": 0.88, "HISS": 0.95, "r²SCAN": 0.83, "r²SCAN+rVV10": 0.8, "RPBE": 0.8}, "reaction_energy_eV": {"HSE06": 0.71, "HISS": 0.68, "r²SCAN": 0.85, "r²SCAN+rVV10": 0.89, "RPBE": 0.94}, "eV over the neutral site alone and H₂ in the gas": {"start": {"HSE06": 0.19, "HISS": 0.15, "r²SCAN": 0.11, "r²SCAN+rVV10": -0.02, "RPBE": 0.45}, "top": {"HSE06": 1.78, "HISS": 1.78, "r²SCAN": 1.78, "r²SCAN+rVV10": 1.68, "RPBE": 2.18}, "end": {"HSE06": 0.9, "HISS": 0.83, "r²SCAN": 0.96, "r²SCAN+rVV10": 0.88, "RPBE": 1.39}}, "agreement_of_the_functionals": {"spread_of_the_barrier": "0.15 eV, or 9% of HSE06's barrier", "all_give_the_reaction_energy_one_sign": true}, "paths": {"HSE06": {"distance_along_it_angstrom": [0.0, 1.5, 3.59, 5.12, 6.6, 7.73, 9.28], "uncorrected_energy_eV": [0.0, 0.24, 1.59, 0.98, 0.81, 0.79, 0.72], "lengths_angstrom": {"Hf41–O241": [2.36, 2.44, 3.24, 3.58, 3.56, 3.6, 3.56], "Hf41–H262": [3.74, 3.25, 1.99, 1.94, 1.94, 1.95, 1.93], "Hf48–H262": [3.81, 3.8, 2.99, 1.95, 1.86, 1.86, 1.92], "O241–H263": [2.91, 2.07, 1.04, 0.96, 0.96, 0.96, 0.97], "H262–H263": [0.74, 0.74, 1.22, 2.04, 2.88, 2.79, 2.97]}}, "r²SCAN": {"distance_along_it_angstrom": [0.0, 1.1, 2.7, 4.29, 5.86, 7.55, 9.36], "uncorrected_energy_eV": [0.0, 0.01, 0.61, 1.68, 1.09, 0.95, 0.85], "lengths_angstrom": {"Hf41–O241": [2.36, 2.37, 2.73, 3.29, 3.62, 3.51, 3.56], "Hf41–H262": [3.62, 3.82, 2.8, 1.99, 1.94, 1.93, 1.92], "Hf48–H262": [3.84, 3.73, 3.61, 2.82, 1.92, 1.84, 1.91], "O241–H263": [2.95, 2.49, 1.88, 1.06, 0.96, 0.96, 0.97], "H262–H263": [0.74, 0.74, 0.74, 1.18, 2.15, 2.83, 2.98]}}}, "hydrogen's_vibrations_in_r²SCAN": {"moving_atoms_with_all_others_held": ["H262", "H263"], "harmonic_modes_per_cm": {"start": [220, 229, 323, 473, 502, 4386], "top": [502, 764, 1076, 1393, 1537, 2132], "end": [545, 912, 1047, 1222, 1740, 3488], "H₂ in the gas": [4437]}, "note": "The top's unstable mode needs atoms that are held here, so it isn't among these, and the top's zero-point term keeps a mode too many.", "zero_point_energy_to_add_eV": {"barrier": {"H": 0.079, "D": 0.056}, "top_over_H₂_in_the_gas": {"H": 0.18, "D": 0.13}, "reverse_barrier": {"H": -0.096, "D": -0.068}, "reaction_energy": {"H": 0.175, "D": 0.124}}}, "rates": {"about": "Estimates as (kT/h) exp(−barrier/kT), with any zero-point term above, and with no entropy or tunnelling. They are for atoms that already lie as at that end, so the supply of a reactant isn't in them. A barrier under 0.15 eV has none, nor has a path with no top between its ends, or an end that is held or that lies over a dip. The isotope ratio is from the harmonic partition functions of the modes above. An error of 0.1 eV is a factor of 18 at 125 °C, and of 6 at 400 °C.", "forward at 125 °C": {"log10_per_second": {"HSE06": -8.2, "HISS": -8.7, "r²SCAN": -9.3, "r²SCAN+rVV10": -9.6, "RPBE": -10.1}, "spread_in_decades": 1.9, "rate_over_that_with_D_for_every_moving_H": 1.0}, "forward at 400 °C": {"log10_per_second": {"HSE06": 0.7, "HISS": 0.4, "r²SCAN": 0.0, "r²SCAN+rVV10": -0.2, "RPBE": -0.5}, "spread_in_decades": 1.2, "rate_over_that_with_D_for_every_moving_H": 1.2}, "reverse at 125 °C": {"log10_per_second": {"HSE06": 3.0, "HISS": 2.1, "r²SCAN": 3.6, "r²SCAN+rVV10": 4.0, "RPBE": 4.0}, "spread_in_decades": 1.9, "rate_over_that_with_D_for_every_moving_H": 2.2}, "reverse at 400 °C": {"log10_per_second": {"HSE06": 7.3, "HISS": 6.8, "r²SCAN": 7.7, "r²SCAN+rVV10": 7.9, "RPBE": 7.9}, "spread_in_decades": 1.1, "rate_over_that_with_D_for_every_moving_H": 1.5}}, "electrons_in_HSE06": {"gap of orthorhombic HfO₂, eV": 6.03, "start": {"iao_charges": {"H262": -0.02, "H263": 0.02, "Hf41": 1.57, "O241": -0.83}}, "top": {"iao_charges": {"H262": -0.33, "H263": 0.33, "Hf41": 1.44, "O241": -0.79}, "localised orbitals over the valence edge of orthorhombic HfO₂": [{"eV": 0.72, "spin": "both", "filling": 1.0, "largest_shares": {"H262": 0.41, "O121": 0.15, "O241": 0.11, "H263": 0.06}}]}, "end": {"iao_charges": {"H262": -0.25, "H263": 0.41, "Hf41": 1.47, "O241": -0.79}, "localised orbitals over the valence edge of orthorhombic HfO₂": [{"eV": 0.27, "spin": "both", "filling": 1.0, "largest_shares": {"H262": 0.23, "O121": 0.15, "O199": 0.11, "O130": 0.04}}, {"eV": 6.02, "spin": "both", "filling": 0.0, "largest_shares": {"Hf48": 0.32, "Hf41": 0.11, "H262": 0.11}}]}}, "ends_in_HSE06": {"start": [{"atom": "H262", "bonds_angstrom": {"H263": 0.743}}, {"atom": "H263", "bonds_angstrom": {"H262": 0.743}}, {"atom": "Hf41", "bonds_angstrom": {"O92": 2.086, "O121": 2.098, "O214": 2.099, "O120": 2.115, "O107": 2.12, "O190": 2.147, "O241": 2.36}}, {"atom": "O241", "bonds_angstrom": {"Si165": 1.668, "Hf48": 2.059, "Hf41": 2.36}, "bond_angles_degrees": [96.3, 100.2, 139.8]}], "end": [{"atom": "H262", "bonds_angstrom": {"Hf48": 1.916, "Hf41": 1.927}, "bond_angles_degrees": [120.2]}, {"atom": "H263", "bonds_angstrom": {"O241": 0.97}}, {"atom": "Hf41", "bonds_angstrom": {"H262": 1.927, "O214": 2.081, "O121": 2.097, "O120": 2.102, "O92": 2.114, "O107": 2.126, "O190": 2.155}}, {"atom": "O241", "bonds_angstrom": {"H263": 0.97, "Si165": 1.651, "Hf48": 2.431}, "bond_angles_degrees": [103.6, 115.6, 126.0]}]}, "near_atoms_in_HSE06_angstrom": {"start": {"H263": [0.61, -1.99, 0.5], "O241": [-0.42, 0.58, -0.41], "H262": [0.85, -1.35, 0.76], "Si165": [-0.06, 1.92, 0.52], "Hf48": [-1.97, -0.19, -1.52], "O190": [0.91, 2.56, -0.64], "Hf41": [1.15, 1.02, -2.12], "O197": [-1.76, -1.98, -0.52], "O213": [0.83, 1.75, 1.86], "O107": [-0.58, 0.47, -3.2], "O214": [2.96, 0.74, -1.08], "O121": [1.24, -1.05, -2.45], "O145": [-3.31, 0.17, -0.04], "O254": [3.21, -0.54, 1.3], "O239": [-1.39, 2.76, 1.0], "O243": [0.53, -3.58, -1.08], "O211": [-0.36, -0.15, 3.68], "Si169": [3.7, -0.37, -0.18], "O147": [-1.49, 3.11, -1.45], "O210": [1.68, -1.67, 3.05], "O118": [-1.71, -1.78, -3.02], "Hf46": [2.1, -2.83, -1.92], "O240": [-2.79, -0.09, 2.9], "O120": [0.52, 2.72, -3.22], "Si162": [3.23, -1.46, 2.62], "Si172": [-1.82, 0.35, 4.11], "O92": [2.42, 1.09, -3.77], "Si154": [-4.68, 0.26, 0.76], "Si166": [-3.74, -1.41, 2.74]}, "top, those over 0.1 Å from the start": {"H263": [0.0, 0.0, 0.0], "O241": [-0.83, 0.57, 0.26], "H262": [0.87, -0.39, -0.75], "Si165": [-0.18, 2.03, 0.72], "O190": [0.73, 2.38, -0.6], "Hf41": [1.28, 0.95, -2.16], "O213": [0.78, 1.92, 2.0], "O107": [-0.55, 0.43, -3.07], "O214": [3.05, 0.77, -1.13], "O121": [1.55, -1.04, -2.83], "O145": [-3.4, 0.13, -0.08], "O239": [-1.45, 2.99, 1.13], "O243": [0.52, -3.34, -1.05], "O92": [2.51, 1.14, -3.83]}, "end, those over 0.1 Å from the start": {"H263": [-1.74, 0.5, 1.23], "O241": [-1.02, 0.66, 0.61], "H262": [-0.01, -0.12, -1.1], "Si165": [-0.19, 2.08, 0.82], "O190": [0.65, 2.29, -0.56], "O213": [0.82, 2.01, 2.06], "O107": [-0.55, 0.44, -3.3], "O121": [1.45, -1.05, -2.69], "O254": [3.12, -0.52, 1.24], "O239": [-1.4, 3.15, 1.2], "O243": [0.52, -3.35, -1.03], "O147": [-1.54, 3.14, -1.34]}}, "run_times": ["r²SCAN relaxation in our DFT code (261 atoms): 95 s on 16 vCPUs (AMD EPYC).", "r²SCAN single point with a search for lower states in our DFT code (261 atoms): 261 s on 16 vCPUs (AMD EPYC).", "sketches of the reaction's routes from a model of springs: 5 s on 2 vCPUs (AMD EPYC).", "searches for saddles and their ends with a learned potential, and not DFT (263 atoms): 50 s on one shared H100.", "r²SCAN single point in our DFT code, 2 runs (263 atoms): 83 to 109 s each on 16 vCPUs (AMD EPYC 9R45, Intel Xeon).", "r²SCAN relaxation of a reaction's end in our DFT code, 4 runs (263 atoms): 245 to 1,083 s each on 16 vCPUs (Intel Xeon).", "search of the reaction's routes with the learned potential PET-MAD (263 atoms): 677 s on 16 vCPUs (AMD EPYC).", "r²SCAN elastic band in our DFT code (263 atoms): 1,672 s on 32 vCPUs (AMD EPYC 9755).", "r²SCAN single point with a search for lower states in our DFT code, 2 runs (263 atoms): 179 to 623 s each on 32 vCPUs (AMD EPYC, Intel Xeon).", "r²SCAN single point with a search for lower states in our DFT code (263 atoms): 18 s on one H100.", "HSE06 relaxation in our DFT code (261 atoms): 481 s on 32 vCPUs (AMD EPYC).", "HSE06 single point with a search for lower states in our DFT code (261 atoms): 63 s on one H200.", "HSE06 relaxation of a reaction's end in our DFT code, 2 runs (263 atoms): 589 to 797 s each on 32 vCPUs (Intel Xeon).", "HSE06 elastic band in our DFT code (263 atoms): 207 s on one H100.", "HSE06 single point with a search for lower states in our DFT code, 3 runs (263 atoms): 59 to 61 s each on one H100.", "HISS single point with a search for lower states in our DFT code, 3 runs (263 atoms): 76 to 77 s each on one H100.", "HISS single point with a search for lower states in our DFT code (261 atoms): 75 s on one H200.", "RPBE single point with a search for lower states in our DFT code, 4 runs (261 to 263 atoms): 12 to 13 s each on one H100.", "r²SCAN+rVV10 single point with a search for lower states in our DFT code, 4 runs (261 to 263 atoms): 14 s each on one H100.", "r²SCAN displacements of hydrogen in our DFT code, 3 runs (263 atoms): 673 to 1,889 s each on 16 vCPUs (Intel Xeon, Intel Xeon 6975P-C)."]}